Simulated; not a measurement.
{"formula": "Y4Bi2TeSe", "space_group": "P2/m", "property": "Bader charges", "method": {"name": "r²SCAN+rVV10, with Bader's analysis of the density", "program": "our DFT code", "known_error": "In our tests on over 100 crystals, our DFT code's and VASP's mean charges of an element differed by 0.01 e in the median, and by about 0.3 e at most, in perchlorates, where our DFT code's match a calculation with all the electrons."}, "notes": ["Sites are numbered by element in the order of the structure's list, and are given only where an element's atoms differ by 0.05 e or more.", "A Bader charge is not an oxidation state: in a salt it's usually smaller, and in an alloy it also counts how the atoms share the space.", "Our own script averages the atoms' charges, and gives any maximum of the density on a bond between two like atoms of a non-metal or metalloid to those atoms.", "Electrons between the atoms, as in an electride, count as an atom's unless the density has a maximum there.", "The values leave out spin–orbit coupling."], "values": {"mean_charges_e": {"Y": 1.68, "Bi": -1.77, "Te": -1.57, "Se": -1.63}, "charges_of_unlike_sites_e": {"Bi1": -1.73, "Bi2": -1.8}, "mean_basin_volumes_Å3": {"Y": 17.1, "Bi": 42.9, "Te": 40.5, "Se": 34.8}}, "structure": {"cell": {"a": 7.47, "b": 4.333, "c": 7.519, "beta": 109.47}, "sites": [["Y", "2m", 0.2549, 0, 0.7429], ["Y", "2n", 0.2613, 0.5, 0.2628], ["Bi", "1a", 0, 0, 0], ["Bi", "1f", 0, 0.5, 0.5], ["Te", "1e", 0.5, 0.5, 0], ["Se", "1g", 0.5, 0, 0.5]], "relaxed_in": "r²SCAN+rVV10", "starting_structure": "a calculated one from the Alexandria database"}, "ground_state": {"method": "r²SCAN+rVV10", "program": "our DFT code", "energy_above_hull_meV_per_atom": 46, "magnetic_order": "none"}, "run_times": {"this_property": ["Our DFT code, r²SCAN+rVV10 single point with Bader charges (8 atoms, 384 k-points): 15 s on 16 vCPUs (AMD EPYC)."]}}